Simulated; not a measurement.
{"what": "the F 1s, Zn 2p, Hf 4f and O 1s XPS lines at a defect", "defect": "a vacancy of O", "passivant": "F", "place": "0.5 Å into the amorphous In₃GaZn₂O₈ from interface 1, amorphous In₃GaZn₂O₈ under amorphous HfO₂", "stack": "amorphous HfO₂ on amorphous In₃GaZn₂O₈", "series": ["XPS lines: the passivants of one O vacancy (at O257, a vacancy of O) in a stack of amorphous HfO₂ on amorphous In₃GaZn₂O₈, by the passivant", "XPS lines: F at the O vacancy of amorphous In₃GaZn₂O₈ in a stack of amorphous HfO₂ on amorphous In₃GaZn₂O₈, by its depth at interface 1, amorphous In₃GaZn₂O₈ under amorphous HfO₂", "XPS lines: F, at the vacancy that O257 leaves in a stack of amorphous HfO₂ on amorphous InGa₃Zn₂O₈, and in stacks made from the same glass, by the channel's share of In among In and Ga"], "model": "The clean cell has 260 atoms and is 11.0 × 11.0 Å in the plane. It repeats 14 Å of amorphous In₃GaZn₂O₈ and 12 Å of amorphous HfO₂, with no vacuum. The periodic stack has 14 Å of amorphous In₃GaZn₂O₈ and 12 Å of amorphous HfO₂, with two abrupt interfaces and no hydrogen. Both glasses were melted and quenched together, with walls to keep their cations from mixing, on the learned potential NEP89, and then annealed on the learned potential PET-MAD, while a restraint kept the layers from polarising along the normal. This one was chosen from 8 that r²SCAN relaxed, by their energies, gaps, built-in fields and odd coordinations. It was quenched as InGaZnO₄, and In then replaced half of the Ga, evenly in depth and on the sites with more neighbours. r²SCAN aged it by keeping whichever of 812 local disturbances lowered it, and relaxed its atoms and its period at a fixed area. The glass rearranged on that replacement, with atoms moving by up to 2.3 Å, so a site may have other neighbours than in the InGaZnO₄ stack. The disorder of so small a cell leaves a built-in field of about 0.4 V/nm in the amorphous In₃GaZn₂O₈, in r²SCAN. It is one model of many possible local structures.", "method": "XPS binding energies by ΔSCF in VASP 6.6.1, with plane waves to 420 eV and PAW potentials, in the screened hybrid HSE06, the meta-GGA r²SCAN and the GGA PBEsol, each self-consistent. A binding energy is the total energy with one core electron taken from one atom, less the ground state's, with the atoms held. The valence electrons relax about the hole. The hole is spherical and has no spin, and the other core electrons are frozen, so there are no multiplets, spin–orbit splittings, satellites or widths. The structures were relaxed beforehand in our DFT code's HSE06. The runs have the one k-point (¼, ¼, ¼). The electron leaves the cell, and the hole's periodic images are removed by this study's own solution of Komsa and Pasquarello's model, with the layers' calculated optical permittivities. That leaves a lone hole at its nearest interface, with the thick layer on each side going on for ever, and with any layer of under 8.5 Å between them as it is. No layer has free carriers. The defect has the lowest form that a search found near its site, from starts that were built by rule or proposed by learned potentials. It's named as it was built, and its bonds show what it became. Only a few of the added and near atoms have a hole. Most near ones were picked for a bond to an added atom or for the largest change of their potential in our DFT code, so they aren't typical. Each charge has the spin that a search for lower electronic states found in our DFT code, and keeps it with the hole. Of the charges that stayed at the defect, those given are up to three that HSE06 has lowest as the Fermi level crosses the upper half of the gap of amorphous In₃GaZn₂O₈, with the one at its top, and the neutral one of a bare O vacancy. None under −4 was tried, and those over +4 only for some impurities and added protons. The defect's own images are removed by that model too, with static permittivities, and its cell is lined up with the clean stack at the far atoms. The PAW files are F, Ga_d, Hf_sv_GW, In_d, O and Zn. VASP's warning from BRMIX comes once, as a charged cell's run starts from neutral atoms' densities, and is harmless there. Where mixing didn't settle, a run went on by direct minimisation, and any error from FEXCP is that first try's.", "known_errors": "Against measurements, this study's HSE06 values (r²SCAN's at metals) were off on average by 0.32 eV (28.4%) in 55 shifts of atoms at interfaces or defects (with the right sign in 50 of the 51 of 0.3 eV or more), 0.33 eV (12.1%) in 16 shifts between layers (with the right sign in 16 of the 16 of 0.3 eV or more) and 0.42 eV (42% of a typical shift of 1 eV) in 38 lines counted from another element's or from a metal's Fermi level. Our marks are 25% with nine right signs in ten for each of the first two groups, and 0.5 eV for the third. By those, the first misses. Without GeO₂'s values, whose miss led us to change Ge's PAW file, the first group was 0.29 eV (26.6%) off, and the first misses. 49 more measured values have no calculated one. A measured peak's assignment to a bonding is itself often inferred, and some were measured on another shell, as Ga's and Ge's 3d. Of the shifts in the first two groups, O's 12 were 0.50 eV (32.1%) off. As a test of the frozen core, HSE06's shifts between gas molecules were set against all-electron ΔSCF in PySCF: F 1s was, on average over 9 shifts, 0.05 eV (3%) off, mostly too large; Zn 2p was, on average over 2 shifts, 0.07 eV (5%) too small; Hf 4f was, on average over 3 shifts, 0.29 eV (21%) too large; O 1s was, on average over 15 shifts, 0.02 eV (1%) off. In r²SCAN, a cell of twice the area moved six shifts in three clean stacks by up to 0.04 eV (4% of a shift of 1 eV), and a 4 × 4 mesh of k-points by up to 0.01. A shift between two layers includes this model's interface dipole. Its error can only be judged from the band offsets, which have the functional's own error too. Over this study's defects the size checks average 0.02, 0.03 and 0.07 eV at charges 0, ±1 and ±2 (about 9, 3 and 6% of the initial-state changes), though far-reaching forms have none. At ±3 and ±4, where few have one, the correction for the defect's images averages 0.4 eV (25%). No higher charge has one, so those are the least sure. ", "notes": ["With the defect in charge +1, 5 bonds beyond the defect's own atoms have formed or broken, so the changes include a rearrangement of the stack."], "conventions": "A shift is positive where the binding energy is higher, and counts from a layer's mean line in the clean stack: Zn 2p and O 1s from that of the amorphous In₃GaZn₂O₈ and Hf 4f and O 1s from that of the amorphous HfO₂. A mean line is that of the layer's regular inner atoms, with their mean initial state and the mean screening of up to three of them. A shift's initial-state part is that of the core's Kohn–Sham level in the ground state, and its final-state part is the rest, which comes from how the hole is screened. Where both layers have an element, each atom's shift counts from the layer in which it lies. No shift between the two layers is given, since this model's interface dipole is probably far from a real stack's. Each binding energy is calculated as a difference from the same line in a gas, and put on an absolute scale by the measured F 1s at 694.23 eV in HF (as given in Huang, J. Chem. Theory Comput., 20, 7990, 2024), Zn 2p₃/₂ at 1029.1 eV in Zn (as given in J. Chem. Phys., 68, 696, 1978) and O 1s at 539.9 eV in H₂O (as given in Huang, J. Chem. Theory Comput., 20, 7990, 2024). A shift uses no measured value. The valence edge of amorphous In₃GaZn₂O₈ is its bulk's, at the layer's middle in the clean stack, in each functional's own bands, and a crystal's includes spin–orbit coupling. Its distance from this cell's last filled level is our DFT code's, with r²SCAN's for PBEsol. A measurement from the Fermi level is higher by that level's height over the edge. An IAO charge is an atom's charge in our DFT code's intrinsic atomic orbitals, in HSE06, without the hole. Atoms keep their numbers in the clean stack. A depth counts from the plane that divides two layers, which an interface's own atoms can lie on either side of. Interface 1 is amorphous In₃GaZn₂O₈ under amorphous HfO₂. Interface 2 is amorphous In₃GaZn₂O₈ over amorphous HfO₂. Added atoms follow the last. A change is an atom's binding energy with the defect, less its own in the clean stack. Places in Å count from the defect's centre, with z across the layers.", "mean_lines_of_the_clean_stack": [{"line": "Zn 2p", "layer": "amorphous In₃GaZn₂O₈", "inner_atoms": 9, "of_which_a_hole_counts_in_the_mean": 3, "shift_eV": "the zero", "Zn 2p₃/₂ binding energy from the valence edge of amorphous In₃GaZn₂O₈, eV": {"HSE06": 1019.09, "r²SCAN": 1019.82, "PBEsol": 1019.96}, "standard_deviation_of_their_initial_state_shifts_in_PBEsol_eV": 0.28, "slope_of_the_layer's_initial_state_shifts_along_z_in_PBEsol_eV_per_nm": -0.44, "part of the line that is screening by the other layers, in the continuum model, eV": 0.0}, {"line": "O 1s", "layer": "amorphous In₃GaZn₂O₈", "inner_atoms": 45, "of_which_a_hole_counts_in_the_mean": 3, "shift_eV": "the zero", "O 1s binding energy from the valence edge of amorphous In₃GaZn₂O₈, eV": {"HSE06": 527.84, "r²SCAN": 528.68, "PBEsol": 529.04}, "standard_deviation_of_their_initial_state_shifts_in_PBEsol_eV": 0.3, "slope_of_the_layer's_initial_state_shifts_along_z_in_PBEsol_eV_per_nm": -0.44, "part of the line that is screening by the other layers, in the continuum model, eV": 0.0}, {"line": "Hf 4f", "layer": "amorphous HfO₂", "inner_atoms": 20, "of_which_a_hole_counts_in_the_mean": 3, "shift_eV": "the zero", "Hf 4f binding energy on a scale that puts the mean O 1s line of the amorphous HfO₂ at 531 eV, less that of gaseous HfF₄ from the vacuum, eV": {"HSE06": -8.03, "r²SCAN": -7.96, "PBEsol": -8.09}, "standard_deviation_of_their_initial_state_shifts_in_PBEsol_eV": 0.27, "slope_of_the_layer's_initial_state_shifts_along_z_in_PBEsol_eV_per_nm": 0.06, "part of the line that is screening by the other layers, in the continuum model, eV": 0.0}, {"line": "O 1s", "layer": "amorphous HfO₂", "inner_atoms": 43, "of_which_a_hole_counts_in_the_mean": 3, "shift_eV": "the zero", "standard_deviation_of_their_initial_state_shifts_in_PBEsol_eV": 0.28, "slope_of_the_layer's_initial_state_shifts_along_z_in_PBEsol_eV_per_nm": 0.06, "part of the line that is screening by the other layers, in the continuum model, eV": 0.0}], "the_same_atoms_in_the_clean_stack": [{"atom": "Zn51", "place": "1.4 Å into the amorphous In₃GaZn₂O₈ from interface 1", "bonds_angstrom": {"O257": 1.884, "O113": 1.94, "O114": 1.943, "O95": 2.036}, "iao_charge": 1.53, "Zn 2p shift, eV": {"HSE06": -0.24, "r²SCAN": -0.24, "PBEsol": -0.19}, "parts_of_PBEsol's_shift_eV": {"initial_state": -0.13, "final_state": -0.06}}, {"atom": "Hf174", "place": "1.5 Å into the amorphous HfO₂ from interface 1", "bonds_angstrom": {"O201": 2.014, "O117": 2.016, "O257": 2.062, "O137": 2.08, "O210": 2.174, "O130": 2.195}, "iao_charge": 1.55, "Hf 4f shift, eV": {"HSE06": -0.28, "r²SCAN": -0.29, "PBEsol": -0.29}, "parts_of_PBEsol's_shift_eV": {"initial_state": -0.35, "final_state": 0.06}}, {"atom": "O191", "place": "1.7 Å into the amorphous In₃GaZn₂O₈ from interface 1", "bonds_angstrom": {"Ga11": 1.856, "Zn41": 1.994, "In5": 2.199, "In26": 2.252}, "iao_charge": -0.92, "O 1s shift, eV": {"HSE06": 0.7, "r²SCAN": 0.71, "PBEsol": 0.67}, "parts_of_PBEsol's_shift_eV": {"initial_state": 0.66, "final_state": 0.01}}], "with_the_defect": [{"charge": "+1", "net_spin_moment_mu_B": 0, "Fermi levels at which our DFT code's HSE06 has it lowest of the charges that stayed at the defect, in eV over the valence edge of amorphous In₃GaZn₂O₈ where that layer comes nearest, in a gap of 2.26 eV": [0.0, 2.26], "place": "0.6 Å into the amorphous In₃GaZn₂O₈ from interface 1", "new_bonds_angstrom": {"In5–O260": 2.24, "Ga11–O195": 2.12, "Ga11–F261": 2.17, "Zn51–F261": 1.99, "Hf174–F261": 2.17}, "broken_bonds_angstrom": {"In5–O191": 2.93, "In5–O195": 3.14, "In9–O218": 2.91}, "atoms_with_a_hole": [{"atom": "F261", "which": "added", "place": "0.6 Å into the amorphous In₃GaZn₂O₈ from interface 1", "bonds_angstrom": {"Zn51": 1.99, "Hf174": 2.168, "Ga11": 2.172}, "bond_angles_degrees": [95, 127, 130], "iao_charge": -0.59, "F 1s binding energy from the valence edge of amorphous In₃GaZn₂O₈, eV": {"HSE06": 683.29, "r²SCAN": 684.18, "PBEsol": 684.27}}, {"atom": "Zn51", "which": "bonded to the added F", "place": "1.4 Å into the amorphous In₃GaZn₂O₈ from interface 1", "bonds_angstrom": {"O113": 1.898, "O114": 1.945, "O95": 1.976, "F261": 1.99}, "iao_charge": 1.53, "Zn 2p shift, eV": {"HSE06": 0.48, "r²SCAN": 0.46, "PBEsol": 0.43}, "parts_of_PBEsol's_shift_eV": {"initial_state": 0.38, "final_state": 0.05}, "change_eV": {"HSE06": 0.73, "r²SCAN": 0.7, "PBEsol": 0.62}, "parts_of_PBEsol's_change_eV": {"initial_state": 0.51, "final_state": 0.11}}, {"atom": "Hf174", "which": "bonded to the added F", "place": "1.5 Å into the amorphous HfO₂ from interface 1", "bonds_angstrom": {"O201": 1.95, "O117": 2.018, "O137": 2.093, "O130": 2.12, "O210": 2.148, "F261": 2.168}, "iao_charge": 1.58, "Hf 4f shift, eV": {"HSE06": 0.14, "r²SCAN": 0.11, "PBEsol": 0.08}, "parts_of_PBEsol's_shift_eV": {"initial_state": -0.01, "final_state": 0.09}, "change_eV": {"HSE06": 0.42, "r²SCAN": 0.4, "PBEsol": 0.37}, "parts_of_PBEsol's_change_eV": {"initial_state": 0.33, "final_state": 0.04}}, {"atom": "O191", "which": "3.0 Å from the defect's centre", "place": "1.7 Å into the amorphous In₃GaZn₂O₈ from interface 1", "bonds_angstrom": {"Ga11": 1.805, "Zn41": 1.946, "In26": 2.139}, "bond_angles_degrees": [108, 110, 136], "iao_charge": -0.95, "O 1s shift, eV": {"HSE06": 0.3, "r²SCAN": 0.33, "PBEsol": 0.28}, "parts_of_PBEsol's_shift_eV": {"initial_state": 0.18, "final_state": 0.1}, "change_eV": {"HSE06": -0.4, "r²SCAN": -0.38, "PBEsol": -0.4}, "parts_of_PBEsol's_change_eV": {"initial_state": -0.48, "final_state": 0.08}}], "near_atoms_angstrom": {"F261": [0.0, 0.0, 0.0], "Zn51": [1.8, 0.09, -0.85], "Hf174": [-0.53, -0.27, 2.08], "Ga11": [-1.73, 1.23, -0.46], "O130": [-1.94, 1.14, 1.37], "O78": [-2.28, -0.1, -1.55], "O210": [-1.06, -2.22, 1.36], "O113": [2.82, 0.47, 0.7], "O191": [-0.79, 2.62, -1.13], "O117": [0.66, 1.25, 2.66], "O137": [1.16, -1.36, 2.65], "O95": [1.67, 1.08, -2.55], "O114": [2.16, -1.49, -1.93], "O104": [-0.89, -3.31, -1.48], "Zn57": [1.99, 2.55, 1.89], "Hf161": [0.06, -3.79, 0.5], "Zn41": [-0.38, 3.88, 0.29]}, "PBEsol's initial-state changes of the near atoms' lines, with no hole, eV": {"Zn51 2p": 0.51, "Hf174 4f": 0.33, "Ga11 2p": 0.33, "O130 1s": 0.24, "O78 1s": 0.02, "O210 1s": 0.22, "O113 1s": 0.23, "O191 1s": -0.48, "O117 1s": 0.14, "O137 1s": 0.08, "O95 1s": 0.15, "O114 1s": 0.26, "O104 1s": 0.05, "Zn57 2p": 0.05, "Hf161 4f": 0.15, "Zn41 2p": -0.1}}], "agreement_of_the_functionals_on_the_changes": {"margin": 0.1, "all methods": {"on_each_atom's_sign": {"agree": 3, "disagree": 0}, "on_each_pair's_order": {"agree": 3, "disagree": 0}}, "r²SCAN against HSE06": {"on_each_atom's_sign": {"agree": 3, "disagree": 0}, "on_each_pair's_order": {"agree": 3, "disagree": 0}, "mean_difference": -0.01, "mean_absolute_difference_as_percent_of_the_mean_size": 4.5, "mean_absolute_difference_in_changes_between_atoms_as_percent_of_their_mean_size": 4.4}, "PBEsol against HSE06": {"on_each_atom's_sign": {"agree": 3, "disagree": 0}, "on_each_pair's_order": {"agree": 3, "disagree": 0}, "mean_difference": -0.0533, "mean_absolute_difference_as_percent_of_the_mean_size": 10.3, "mean_absolute_difference_in_changes_between_atoms_as_percent_of_their_mean_size": 9.7}}, "median minutes for one hole on 32 CPUs, with each functional starting from the last one's orbitals": {"PBEsol": 10.2, "r²SCAN": 8.6, "HSE06": 100.5}, "run_times": ["single points of the ground state in VASP, in PBEsol, then r²SCAN, then HSE06, 2 runs (260 atoms): 9,295 to 9,870 s each on 32 vCPUs (AMD EPYC).", "single points with a core hole in VASP, in PBEsol, then r²SCAN, then HSE06, 19 runs (260 atoms): 4,225 to 14,204 s each on 32 vCPUs (AMD EPYC, Intel Xeon)."]}